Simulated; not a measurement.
{"formula": "Ca2FeTeO6", "space_group": "P-1", "property": "infrared spectrum", "method": {"name": "r²SCAN+U (U = 2.5 eV on Fe), from the harmonic vibrations at Γ and the Born charges, with those charges from Berry phases, and with the electronic permittivity in HSE06", "program": "dft", "known_error": "In our tests of r²SCAN on 200 measured infrared and Raman lines of 41 crystals, half of the frequencies were within 1.6% and nine in ten within 7%, soft ones worst, but no intensity was compared with a measurement; none of those tests was on a magnet."}, "notes": ["In our tests HSE06's electronic permittivity was 5% below the measured one in MnO, and 7 to 25% below PBEsol+U's in four oxides.", "By symmetry, the optical modes are 12Ag, seen in Raman spectra alone; and 15Au, seen in infrared spectra alone.", "Only a few kinds of bond are examined in naming a mode's motion, so it may also stretch others.", "The lines are at their harmonic, transverse frequencies. Stability away from Γ wasn't calculated. Intensities are areas, averaged over directions and for a mole of the formula as it's written. A relative one has the largest as 100, and is null where symmetry forbids the line. Only the main shares of the kinetic energy are given.", "The values leave out spin–orbit coupling.", "The remaining notes are on the crystal's structure and ground state.", "In our tests on oxides, the gap in r²SCAN with a U missed measured ones by 0.5 eV on average, and was about as often too wide as too narrow.", "r²SCAN+U can choose the wrong magnetic order, or give one to a crystal that really has none."], "caution": "Some of these results are doubtful; see the notes after them.", "structure": {"cell": {"a": 5.531, "b": 5.502, "c": 5.529, "alpha": 118.97, "beta": 91.73, "gamma": 118.85}, "sites": [["Ca", "2i", 0.2704, 0.5022, 0.7416], ["Fe", "1a", 0, 0, 0], ["Te", "1f", 0.5, 0, 0.5], ["O", "2i", 0.1653, 0.538, 0.2834], ["O", "2i", 0.309, 0.1098, 0.3111], ["O", "2i", 0.3334, 0.1224, 0.8023]], "relaxed_in": "r²SCAN+U (U = 2.5 eV on Fe)", "starting_structure": "a calculated one from the Alexandria database"}, "values": {"infrared_active_lines": 15, "strongest_line_cm-1": 417, "its_intensity_km_per_mol": 933, "total_intensity_km_per_mol": 6753, "highest_polar_longitudinal_frequency_cm-1": 776, "lines": [{"frequency_cm-1": 108, "symmetry": "Ag", "relative_intensity": null, "raman_active": true, "kinetic_energy": "O 80%, Ca 20%"}, {"frequency_cm-1": 122, "symmetry": "Au", "relative_intensity": 55, "raman_active": false, "kinetic_energy": "Ca 52%, O 41%"}, {"frequency_cm-1": 132, "symmetry": "Ag", "relative_intensity": null, "raman_active": true, "kinetic_energy": "O 77%, Ca 23%"}, {"frequency_cm-1": 189, "symmetry": "Au", "relative_intensity": 8, "raman_active": false, "kinetic_energy": "Fe 79%"}, {"frequency_cm-1": 200, "symmetry": "Ag", "relative_intensity": null, "raman_active": true, "kinetic_energy": "Ca 93%"}, {"frequency_cm-1": 205, "symmetry": "Au", "relative_intensity": 64, "raman_active": false, "kinetic_energy": "Ca 64%, O 18%, Te 15%"}, {"frequency_cm-1": 213, "symmetry": "Au", "relative_intensity": 12, "raman_active": false, "kinetic_energy": "Fe 77%"}, {"frequency_cm-1": 219, "symmetry": "Ag", "relative_intensity": null, "raman_active": true, "kinetic_energy": "Ca 66%, O 34%"}, {"frequency_cm-1": 233, "symmetry": "Au", "relative_intensity": 6, "raman_active": false, "kinetic_energy": "Ca 55%, Fe 27%"}, {"frequency_cm-1": 233, "symmetry": "Ag", "relative_intensity": null, "raman_active": true, "kinetic_energy": "Ca 79%, O 21%"}, {"frequency_cm-1": 259, "symmetry": "Au", "relative_intensity": 41, "raman_active": false, "kinetic_energy": "O 39%, Ca 27%, Fe 21%"}, {"frequency_cm-1": 275, "symmetry": "Au", "relative_intensity": 34, "raman_active": false, "kinetic_energy": "O 54%, Fe 26%"}, {"frequency_cm-1": 304, "symmetry": "Ag", "relative_intensity": null, "raman_active": true, "kinetic_energy": "O 84%, Ca 16%"}, {"frequency_cm-1": 311, "symmetry": "Au", "relative_intensity": 9, "raman_active": false, "kinetic_energy": "O 95%"}, {"frequency_cm-1": 359, "symmetry": "Au", "relative_intensity": 48, "raman_active": false, "kinetic_energy": "O 66%, Te 32%"}, {"frequency_cm-1": 368, "symmetry": "Au", "relative_intensity": 18, "raman_active": false, "kinetic_energy": "O 65%, Te 25%"}, {"frequency_cm-1": 386, "symmetry": "Au", "relative_intensity": 92, "raman_active": false, "kinetic_energy": "O 68%, Te 29%"}, {"frequency_cm-1": 415, "symmetry": "Ag", "relative_intensity": null, "raman_active": true, "kinetic_energy": "O 99%"}, {"frequency_cm-1": 417, "symmetry": "Au", "relative_intensity": 100, "raman_active": false, "kinetic_energy": "O 73%, Te 22%"}, {"frequency_cm-1": 428, "symmetry": "Ag", "relative_intensity": null, "raman_active": true, "kinetic_energy": "O 100%"}, {"frequency_cm-1": 466, "symmetry": "Ag", "relative_intensity": null, "raman_active": true, "kinetic_energy": "O 99%"}, {"frequency_cm-1": 579, "symmetry": "Ag", "relative_intensity": null, "raman_active": true, "kinetic_energy": "O 100%", "motion": "stretches Te–O"}, {"frequency_cm-1": 583, "symmetry": "Ag", "relative_intensity": null, "raman_active": true, "kinetic_energy": "O 100%", "motion": "stretches Te–O and Fe–O"}, {"frequency_cm-1": 632, "symmetry": "Au", "relative_intensity": 72, "raman_active": false, "kinetic_energy": "O 90%", "motion": "stretches Te–O"}, {"frequency_cm-1": 636, "symmetry": "Au", "relative_intensity": 90, "raman_active": false, "kinetic_energy": "O 90%", "motion": "stretches Te–O and Fe–O"}, {"frequency_cm-1": 679, "symmetry": "Au", "relative_intensity": 74, "raman_active": false, "kinetic_energy": "O 94%", "motion": "stretches Te–O and Fe–O"}, {"frequency_cm-1": 717, "symmetry": "Ag", "relative_intensity": null, "raman_active": true, "kinetic_energy": "O 100%", "motion": "stretches Te–O and Fe–O"}]}, "ground_state": {"method": "r²SCAN+U", "program": "dft", "energy_above_hull_meV_per_atom": 56, "magnetic_order": "antiferromagnetic"}, "notes_on_the_results": {"notes": ["The second strongest line, at 386 cm⁻¹, is 92% as strong as the strongest, so a small error could make them change places.", "The Born charges, as means over directions and each element's atoms, are 2.47 for Ca, 2.47 for Fe, 4.98 for Te and −2.07 for O. A line's dipole needn't follow from the mean Born charges, since their principal values run from −2.99 to −1.59 for O."]}, "run_times": {"this_property": ["r²SCAN+U finite-difference Γ-point phonons with their ground state (20 atoms, 64 k-points, spin-polarised): 25 min on 16 vCPUs (Intel Xeon).", "r²SCAN+U single point with Berry-phase polarisation, 31 runs (20 atoms, 100 k-points, spin-polarised): 27 to 92 s each on 16 vCPUs (Intel Xeon), summing to 30 min.", "HSE06 single point (20 atoms, 24 k-points, spin-polarised): 6.1 min on 16 vCPUs (Intel Xeon).", "HSE06 DFPT permittivity and Born charges with their ground state (20 atoms, 24 k-points, further k-points of its own for the field's response, spin-polarised): 6.2 min on 32 vCPUs (Intel Xeon).", "Together these used 20 vCPU-hours."]}}